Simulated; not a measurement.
{"formula": "NaAg2SbBr8", "space_group": "P2/m", "property": "magnetic ground state among collinear orders", "method": {"name": "r²SCAN+rVV10", "program": "dft", "known_error": "On oxides and halides that come out as metals without a U in our tests, it told rightly whether a magnet has a net moment or is an antiferromagnet in 25 of 44, and gave moments to 32 of 38 that have no magnetic order. Its competing phases and elements may have used any of our builds. Put on one zero, their energies agreed within 0.13 meV per atom in nine of ten, but about one magnetic run in fifty ended in another state."}, "notes": ["The moments are spins alone, and a site's is that within a sphere whose radius is about 0.4 of its atom's shortest bond.", "A label such as Br1 counts that element's sites, in the structure's order.", "The values with spin–orbit coupling rest on a further run, with no atom moved and the spins started along c. All the others leave it out.", "Without a U, r²SCAN+rVV10 can turn an insulating oxide or halide with moments into a metal.", "r²SCAN+rVV10 can give a metal moments that are too large, or that the real one lacks, and can choose the wrong order."], "caution": "Some of these results are doubtful; see the notes after them.", "values": {"magnetic_order": "ferromagnetic", "kind_of_order_is_decided_in_this_method": false, "net_moment_μB_per_formula_unit": 0.62, "magnetisation_T": 0.021, "site_moments_μB": {"Ag": 0.1, "Br1": 0.1, "Br2": 0.06}, "spin_polarisation_at_fermi_level_percent": -30, "with_spin_orbit": {"net_spin_moment_μB_per_formula_unit": 0.7}, "without_it_on_the_same_k_points": {"net_spin_moment_μB_per_formula_unit": 0.75}, "list_of_orders": [{"order": "parallel spins", "energy_meV_per_magnetic_atom": 0}, {"order": "no moments", "energy_meV_per_magnetic_atom": 6.6}]}, "structure": {"cell": {"a": 6.376, "b": 8.076, "c": 6.756, "beta": 92.45}, "sites": [["Na", "1a", 0, 0, 0], ["Ag", "2l", 0.5, 0.246, 0.5], ["Sb", "1b", 0, 0.5, 0], ["Br", "2m", 0.2634, 0, 0.3504], ["Br", "2n", 0.2607, 0.5, 0.3341], ["Br", "4o", 0.2395, 0.2695, 0.8383]], "relaxed_in": "r²SCAN+rVV10", "starting_structure": "a calculated one from the Alexandria database"}, "ground_state": {"method": "r²SCAN+rVV10", "program": "dft", "energy_above_hull_meV_per_atom": 52}, "notes_on_the_results": {"notes": ["By their coarse meshes of k-points, the list's energies can be several meV off.", "The polarisation is averaged over about 0.1 eV, and is negative since it favours the minority spin.", "The magnetic order is undecided, since a rougher run with opposed spins, which are slight within the atomic spheres, ended near or below parallel spins and wasn't followed up. The values are for the lowest of the other states.", "No state is clearly lower than this one, of those found from seven collinear starts. The list's distances and energies, per Ag, are from rougher runs with fewer k-points, on the structure relaxed from parallel spins. With the full k-points, and relaxed only where that promised a gain, the best other state lies 5.6 meV per Ag higher. One rougher run, whose opposed spins are slight within the atomic spheres, ended 0.8 meV per Ag below parallel spins, and isn't counted among the other states. So parallel spins may lead by less or not at all."]}}